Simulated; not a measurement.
{"material": "amorphous SiO₂/largely crystalline HfO₂ with an oxide layer of 75% Tb and 25% Sc", "family": "dipole layers between amorphous silica and largely crystalline hafnia", "design": {"dopant": "Sc", "codopant": "Tb", "share": 75}, "added_cations_1e14_per_cm2": {"Sc": 1.81, "Tb": 5.44}, "method": "Learned potentials made this structure. NEP89 quenched the two films, and PET-MAD relaxed them, and then, with every mass set to 25 u, melted the middle of the stack at 5000 K, held it at 3200 K for 4.5 ps, cooled it to 1400 K in 9 ps and then to 100 K, and relaxed it. r²SCAN in our DFT code at 500 eV (PAW, Γ point, dipole correction) then relaxed it for up to 12 steps, towards 0.12 eV/Å. Atoms tagged 0 stayed where the potentials put them, and those tagged 2 moved as one body. The undoped stacks' and crystalline oxides' values were calculated beforehand in our DFT code, with the same PAW files. A threshold shift is the vacuum step of a blank, which is the same stack with a layer of HfO₂, less this stack's. The learned potential is poor for open 4f shells, so it melted Y in place of Tb, and only the DFT relaxation tells the two apart. There Tb is trivalent, with its 4f electrons held in the core, so their levels are left out of the gap.", "check_against_measurements": "This method missed its check: for six elements, differences between mean shifts were 0.32 V off, where 0.25 was allowed and predicting no change gives 0.44. That supports a large change's direction, and not its size. The other quantities are unchecked. Measured with Sc alone, in other stacks: −0.05 V for a whole film of its oxide, with fixed charge taken out (Adachi et al., ECS Transactions 11(4), 157, 2007). No measured shift was compared for Tb.", "limits": "There is no silicon channel, gate metal or fixed charge, and the layer was put at the interface by hand. The potentials have no explicit long-range electrostatics. PET-MAD's energies favour large dipoles more than r²SCAN's do, so it probably exaggerates differences between layers. The slab's free faces can set its gap. The melt's height is fixed by an assumed volume for each oxide, which the added thickness mostly repeats.", "note": "This is one small glass. Its step scatters from glass to glass by 0.6 to 1.2 V, depending on the layer, so only the mean of many is a prediction. A state's shares are as our DFT code divides it among the atoms, and another division would give other shares.", "caution": "Some of these results are doubtful; see the notes after them.", "zero_of_the_shifts": "The blank only adds HfO₂ to HfO₂, which should shift nothing, yet its vacuum step lies 0.26 ± 0.05 V from that of the stack with no layer, for an unknown cause. So the zero of these shifts is unsure by about that much, and those from the blank were mostly more negative than the measured ones. This layer's mean shift is negative from the blank and positive from the stack with no layer, so the calculation doesn't show which way it moves a threshold.", "threshold_shift_of_all_cells_V": {"mean": -0.254, "standard_error": 0.078, "cells": 127, "mean_from_the_stack_with_no_layer": 0.014}, "r2SCAN": {"vacuum_step_hafnia_less_silica_eV": -1.604, "slab_gap_eV": 3.423, "highest_filled_state_shares": {"O": 0.95, "Si": 0.02, "Hf": 0.0, "Sc": 0.02, "Tb": 0.0}, "lowest_empty_state_shares": {"O": 0.41, "Si": 0.0, "Hf": 0.58, "Sc": 0.0, "Tb": 0.0}, "threshold_shift_V": -0.34, "largest_force_left_eV_per_angstrom": 0.119, "dopants": {"Sc": {"effective_coordination_number": 5.13, "oxygen_bond_angstrom": 2.097, "share_of_its_oxygens_on_Si": 0.4, "share_of_its_oxygens_on_Hf": 0.7}, "Tb": {"effective_coordination_number": 5.21, "oxygen_bond_angstrom": 2.27, "share_of_its_oxygens_on_Si": 0.27, "share_of_its_oxygens_on_Hf": 0.73}}, "Si_O_Si_bridges": 44, "oxygens_on_one_Si": 8, "O_O_bonds": 0}, "structure_from_the_learned_potentials": {"cell_angstrom": [10.5, 10.5, 29.0], "elements": "O O O O O Si Si O Si Si Si Si O O O O O O Si O O O Si O Si Si O Si Si O O O O O O Si O O O O Si O O O O Si Si Si O O O Si Si Si O O O O O O O Si O O O Si O O Si Si O O Hf Hf O Hf Hf O Hf O O O O O Hf O O O O Hf O O Hf Hf Hf Hf Hf O Hf O O Hf Hf O O O O O O O O Hf O O Hf O Hf O O O O O Hf O O Hf O O O O O Hf O O O O Hf O Hf O O O Hf O O O Sc O O O Tb O Tb Sc O O O O Tb Tb Tb O Tb O", "tags": "11100010101011010011110001001100010111001110101101010011110111000111000021212112221112111112212111112221211122222222222121111112212221112112122211111111111111111111", "positions_angstrom": [[7.816, 0.817, 9.888], [1.082, 7.876, 9.506], [10.11, 9.01, 13.142], [3.056, 2.138, 5.197], [9.836, 2.84, 7.49], [6.588, 8.017, 8.446], [8.294, 5.515, 13.654], [6.633, 6.939, 7.242], [2.645, 8.227, 9.175], [5.746, 5.693, 6.754], [5.945, 3.54, 11.141], [9.728, 3.36, 5.935], [9.571, 9.513, 10.382], [6.273, 0.102, 13.477], [7.892, 8.933, 8.292], [3.531, 10.0, 12.893], [4.562, 0.267, 6.364], [6.863, 2.815, 7.43], [7.639, 6.287, 10.782], [1.91, 2.825, 11.587], [7.016, 2.519, 11.819], [6.686, 7.336, 9.936], [1.737, 2.535, 6.03], [1.404, 1.349, 7.107], [3.181, 6.99, 6.61], [0.233, 6.468, 9.787], [0.522, 5.616, 8.439], [4.098, 9.515, 7.231], [9.929, 9.982, 11.909], [5.126, 8.254, 12.684], [2.936, 9.624, 8.382], [5.341, 8.984, 8.12], [10.031, 4.957, 6.06], [0.722, 0.539, 11.913], [1.696, 6.51, 6.209], [0.652, 1.972, 11.059], [3.547, 8.461, 10.488], [0.713, 6.528, 13.873], [3.284, 7.019, 8.244], [5.412, 4.876, 8.116], [5.066, 9.627, 13.656], [0.79, 1.636, 9.504], [6.779, 4.882, 10.757], [1.871, 3.975, 6.799], [5.069, 4.209, 16.058], [6.883, 3.196, 5.835], [1.612, 6.208, 12.593], [3.055, 3.467, 12.59], [3.531, 8.483, 6.108], [4.566, 3.607, 11.994], [0.426, 2.668, 5.075], [3.647, 8.531, 12.074], [5.512, 3.273, 8.23], [0.095, 1.511, 8.062], [9.11, 6.412, 10.016], [7.926, 6.508, 12.362], [0.914, 5.92, 11.157], [9.608, 4.604, 13.438], [6.562, 4.777, 5.705], [8.649, 0.462, 12.298], [9.609, 2.511, 11.155], [8.646, 10.106, 9.134], [9.449, 0.382, 7.964], [4.343, 6.039, 6.03], [8.344, 2.953, 5.227], [8.217, 1.645, 11.242], [5.494, 2.829, 9.754], [2.521, 7.542, 12.597], [0.892, 5.282, 6.9], [4.426, 1.811, 5.988], [4.299, 2.592, 7.411], [5.72, 2.302, 5.14], [7.3, 1.764, 23.495], [0.377, 3.113, 19.816], [2.047, 0.62, 23.915], [0.317, 8.764, 19.585], [3.799, 1.771, 23.495], [5.442, 9.347, 20.3], [10.495, 8.06, 15.044], [2.044, 5.874, 23.923], [0.296, 3.024, 21.916], [9.047, 8.314, 23.864], [10.162, 1.011, 14.832], [7.216, 5.473, 17.972], [3.674, 3.002, 19.807], [5.552, 0.62, 23.918], [4.293, 1.389, 16.423], [9.15, 3.735, 16.084], [9.271, 2.147, 19.064], [7.447, 2.867, 19.656], [6.947, 0.982, 19.435], [0.294, 5.549, 22.108], [3.795, 7.024, 23.492], [3.329, 3.177, 15.986], [9.048, 9.682, 22.386], [5.126, 5.322, 17.787], [7.289, 9.525, 19.554], [0.518, 6.718, 16.511], [7.445, 6.14, 19.814], [0.516, 10.003, 18.096], [9.045, 5.872, 23.925], [0.296, 1.767, 23.496], [5.548, 9.685, 22.39], [8.854, 8.982, 15.745], [5.547, 5.876, 23.922], [2.19, 9.279, 20.208], [6.767, 9.609, 17.633], [8.242, 7.712, 18.964], [7.299, 0.299, 22.097], [5.546, 3.062, 23.87], [9.048, 3.059, 23.878], [2.046, 9.688, 22.386], [2.044, 8.315, 23.858], [0.296, 8.275, 21.905], [7.298, 7.021, 23.495], [0.296, 0.302, 22.1], [9.046, 4.431, 22.403], [7.306, 3.022, 21.916], [5.543, 8.316, 23.864], [3.373, 6.571, 18.192], [3.798, 8.276, 21.906], [6.505, 3.017, 17.905], [1.55, 5.587, 17.923], [3.796, 9.142, 17.99], [1.734, 1.76, 16.385], [5.918, 1.037, 17.492], [0.707, 6.9, 19.162], [7.302, 8.271, 21.908], [3.796, 5.548, 22.109], [5.439, 6.859, 16.562], [3.8, 0.302, 22.102], [5.547, 4.436, 22.4], [2.049, 3.062, 23.87], [8.747, 6.497, 14.959], [8.78, 4.502, 20.267], [0.465, 3.934, 18.049], [0.295, 7.023, 23.492], [1.958, 4.682, 15.937], [3.94, 8.11, 19.683], [9.046, 0.615, 23.916], [9.141, 9.721, 20.328], [7.299, 5.548, 22.108], [2.044, 4.435, 22.399], [3.799, 3.024, 21.913], [2.575, 4.962, 12.923], [4.408, 1.39, 19.007], [10.49, 4.985, 15.205], [4.786, 9.256, 15.177], [1.697, 9.118, 15.345], [7.412, 1.516, 16.058], [2.532, 0.425, 18.052], [7.06, 4.623, 14.17], [7.507, 7.532, 16.718], [7.172, 3.595, 15.867], [2.031, 4.37, 20.297], [3.011, 2.587, 13.962], [3.457, 3.976, 18.048], [5.543, 6.716, 19.641], [10.016, 1.921, 16.84], [1.693, 0.596, 14.37], [8.166, 0.145, 14.531], [1.881, 1.859, 19.624], [3.525, 7.948, 16.203], [5.616, 4.063, 20.197]]}, "structure_after_r2SCAN": {"cell_angstrom": [10.5, 10.5, 29.0], "elements": "O O O O O Si Si O Si Si Si Si O O O O O O Si O O O Si O Si Si O Si Si O O O O O O Si O O O O Si O O O O Si Si Si O O O Si Si Si O O O O O O O Si O O O Si O O Si Si O O Hf Hf O Hf Hf O Hf O O O O O Hf O O O O Hf O O Hf Hf Hf Hf Hf O Hf O O Hf Hf O O O O O O O O Hf O O Hf O Hf O O O O O Hf O O Hf O O O O O Hf O O O O Hf O Hf O O O Hf O O O Sc O O O Tb O Tb Sc O O O O Tb Tb Tb O Tb O", "tags": "11100010101011010011110001001100010111001110101101010011110111000111000021212112221112111112212111112221211122222222222121111112212221112112122211111111111111111111", "positions_angstrom": [[7.74, 0.804, 9.84], [0.972, 7.918, 9.349], [10.084, 8.989, 13.081], [3.056, 2.138, 5.197], [9.836, 2.84, 7.49], [6.588, 8.017, 8.446], [8.032, 5.443, 13.566], [6.633, 6.939, 7.242], [2.563, 8.223, 9.134], [5.746, 5.693, 6.754], [5.861, 3.537, 11.141], [9.728, 3.36, 5.935], [9.539, 9.525, 10.36], [5.972, 0.386, 13.268], [7.892, 8.933, 8.292], [3.296, 9.985, 12.919], [4.562, 0.267, 6.364], [6.863, 2.815, 7.43], [7.569, 6.267, 10.743], [1.809, 2.864, 11.5], [6.954, 2.527, 11.787], [6.635, 7.337, 9.922], [1.737, 2.535, 6.03], [1.404, 1.349, 7.107], [3.181, 6.99, 6.61], [0.174, 6.509, 9.745], [0.522, 5.616, 8.439], [4.098, 9.515, 7.231], [9.838, 9.99, 11.891], [5.044, 8.405, 12.609], [2.936, 9.624, 8.382], [5.341, 8.984, 8.12], [10.031, 4.957, 6.06], [0.607, 0.577, 11.927], [1.696, 6.51, 6.209], [0.565, 1.977, 11.03], [3.297, 8.383, 10.552], [0.497, 6.469, 13.827], [3.284, 7.019, 8.244], [5.412, 4.876, 8.116], [4.899, 9.789, 13.559], [0.778, 1.596, 9.501], [6.701, 4.87, 10.721], [1.871, 3.975, 6.799], [4.715, 4.158, 15.918], [6.883, 3.196, 5.835], [1.513, 6.21, 12.629], [2.938, 3.448, 12.542], [3.531, 8.483, 6.108], [4.462, 3.582, 11.976], [0.426, 2.668, 5.075], [3.503, 8.514, 12.119], [5.512, 3.273, 8.23], [0.095, 1.511, 8.062], [9.055, 6.391, 9.992], [7.787, 6.522, 12.321], [0.899, 6.074, 11.134], [9.341, 4.524, 13.356], [6.562, 4.777, 5.705], [8.518, 0.419, 12.25], [9.516, 2.483, 11.088], [8.62, 10.118, 9.115], [9.449, 0.382, 7.964], [4.343, 6.039, 6.03], [8.344, 2.953, 5.227], [8.12, 1.626, 11.202], [5.434, 2.82, 9.748], [2.526, 7.469, 12.825], [0.892, 5.282, 6.9], [4.426, 1.811, 5.988], [4.299, 2.592, 7.411], [5.72, 2.302, 5.14], [6.872, 1.702, 23.346], [-0.072, 3.139, 19.661], [1.62, 0.558, 23.765], [-0.098, 8.717, 19.44], [3.372, 1.708, 23.345], [5.009, 9.324, 20.164], [10.292, 8.015, 15.0], [1.617, 5.812, 23.773], [-0.131, 2.961, 21.767], [8.62, 8.251, 23.715], [9.815, 0.93, 14.734], [6.86, 5.351, 17.904], [3.242, 2.945, 19.66], [5.124, 0.558, 23.769], [3.881, 1.298, 16.303], [8.737, 3.636, 15.95], [8.855, 2.114, 18.928], [7.009, 2.786, 19.486], [6.548, 0.89, 19.278], [-0.133, 5.487, 21.958], [3.367, 6.962, 23.343], [2.971, 3.13, 15.891], [8.62, 9.619, 22.236], [4.787, 5.264, 17.64], [6.882, 9.426, 19.445], [0.128, 6.643, 16.451], [7.057, 6.065, 19.715], [0.062, 9.945, 17.941], [8.617, 5.81, 23.776], [-0.131, 1.704, 23.346], [5.121, 9.623, 22.24], [8.589, 8.882, 15.597], [5.119, 5.814, 23.772], [1.787, 9.276, 20.024], [6.442, 9.471, 17.528], [7.947, 7.609, 18.9], [6.872, 0.236, 21.948], [5.119, 3.0, 23.72], [8.62, 2.996, 23.728], [1.619, 9.625, 22.237], [1.616, 8.253, 23.709], [-0.131, 8.213, 21.756], [6.87, 6.959, 23.345], [-0.131, 0.24, 21.95], [8.619, 4.369, 22.254], [6.879, 2.959, 21.767], [5.116, 8.254, 23.715], [3.079, 6.574, 17.971], [3.37, 8.214, 21.757], [6.076, 2.907, 17.738], [1.251, 5.545, 17.808], [3.537, 9.147, 17.85], [1.354, 1.75, 16.27], [5.52, 0.898, 17.342], [0.475, 6.889, 19.054], [6.874, 8.208, 21.759], [3.368, 5.486, 21.96], [5.209, 6.774, 16.402], [3.373, 0.24, 21.953], [5.12, 4.374, 22.25], [1.621, 2.999, 23.72], [8.478, 6.379, 14.889], [8.392, 4.424, 20.14], [0.052, 3.948, 17.89], [-0.132, 6.961, 23.342], [1.619, 4.633, 15.819], [3.542, 8.076, 19.527], [8.618, 0.553, 23.766], [8.728, 9.69, 20.189], [6.871, 5.486, 21.959], [1.617, 4.372, 22.249], [3.371, 2.962, 21.763], [2.445, 4.929, 12.9], [3.998, 1.353, 18.876], [10.144, 4.913, 15.15], [4.849, 9.347, 15.104], [1.478, 9.102, 15.347], [7.032, 1.396, 15.957], [2.117, 0.35, 17.924], [6.752, 4.568, 13.993], [7.281, 7.425, 16.63], [6.789, 3.481, 15.689], [1.613, 4.353, 20.141], [2.8, 2.53, 13.878], [3.083, 3.97, 17.924], [5.19, 6.727, 19.501], [9.638, 1.842, 16.748], [1.388, 0.561, 14.302], [7.835, 0.057, 14.436], [1.433, 1.865, 19.424], [3.426, 8.008, 16.016], [5.204, 4.028, 20.035]]}, "notes_on_the_results": {"known_limit": "Where our DFT code holds a lanthanide's 4f shell in the core, it uses pslibrary's PAW files with an added f projector. That projector was set by agreement with VASP, so a repeat in VASP isn't wholly independent. "}, "run_times": ["melt and quench of 2 cells with the learned potential PET-MAD, 64 runs (164 atoms): 1,965 to 4,419 s each on 4 vCPUs (AMD EPYC, Intel Xeon).", "r²SCAN relaxation in our DFT code, 128 runs (164 atoms): 109 to 863 s each on 16 vCPUs (AMD EPYC, Intel Xeon).", "HSE06 single point in our DFT code, 4 runs (164 atoms): 542 to 845 s each on 16 vCPUs (AMD EPYC, Intel Xeon)."]}